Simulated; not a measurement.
{"formula": "Sc8Ni2Zn", "space_group": "C2/m", "property": "Bader charges", "method": {"name": "r²SCAN, with Bader's analysis of the density", "program": "our DFT code", "known_error": "In our tests on over 100 crystals, our DFT code's and VASP's mean charges of an element differed by 0.01 e in the median, and by about 0.3 e at most, in perchlorates, where our DFT code's match a calculation with all the electrons."}, "notes": ["Sites are numbered by element in the order of the structure's list, and are given only where an element's atoms differ by 0.05 e or more.", "A Bader charge is not an oxidation state: in a salt it's usually smaller, and in an alloy it also counts how the atoms share the space.", "Our own script averages the atoms' charges, and gives any maximum of the density on a bond between two like atoms of a non-metal or metalloid to those atoms.", "Electrons between the atoms, as in an electride, count as an atom's unless the density has a maximum there.", "The remaining notes are on the crystal's structure and ground state.", "r²SCAN can give a metal moments that are too large, or that the real one lacks, and can choose the wrong order."], "values": {"mean_charges_e": {"Sc": 0.88, "Ni": -2.56, "Zn": -1.93}, "charges_of_unlike_sites_e": {"Sc1": 1.23, "Sc2": 0.97, "Sc3": 0.98, "Sc4": 0.35}, "mean_basin_volumes_Å3": {"Sc": 17.4, "Ni": 28.4, "Zn": 32.8}}, "structure": {"cell": {"a": 16.4, "b": 3.313, "c": 8.579, "beta": 100.75}, "sites": [["Sc", "4i", 0.159, 0, 0.5078], ["Sc", "4i", 0.1769, 0, 0.8879], ["Sc", "4i", 0.3652, 0, 0.8217], ["Sc", "4i", 0.4729, 0, 0.3092], ["Ni", "4i", 0.258, 0, 0.2769], ["Zn", "2a", 0, 0, 0]], "relaxed_in": "r²SCAN", "starting_structure": "a calculated one from the Alexandria database"}, "ground_state": {"method": "r²SCAN", "program": "our DFT code", "energy_above_hull_meV_per_atom": 87, "magnetic_order": "antiferromagnetic"}, "run_times": {"this_property": ["Our DFT code, r²SCAN single point with Bader charges (22 atoms, 240 k-points, spin-polarised): 2.5 min on 16 vCPUs (AMD EPYC)."]}}